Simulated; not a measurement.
{"formula": "Sr2AuN", "space_group": "Cmcm", "property": "vacancy", "of": {"defect": "Sr vacancy", "site": ["Sr", "4c", 0, 0.2854, 0.25], "ends_as": "Au on Sr's site beside a vacancy of Au", "charge": 0}, "method": {"name": "r²SCAN supercell, relaxed in a fixed cell", "program": "dft", "known_error": "In 25 pure metals the vacancy's energy was 0.3 eV from the measured one on average and up to 1.1 eV off; no alloy or metallic compound was checked, and of magnetic compounds only two oxides, whose O vacancies were 0.3 and 0.9 eV too high."}, "notes": ["It is in a supercell of 72 atoms that repeats every 11.1 Å.", "In the compound the chemical potential of Sr is at most its element's, and wherever it is lower, the vacancy costs less by as much.", "An element's sites are numbered in the order in which the structure lists them.", "The values leave out spin–orbit coupling."], "caution": "The crystal's structure or ground state is in some doubt; see the notes after the results.", "values": {"formation_energy_with_its_atom_put_in_its_element_eV": 2.85, "the_same_with_no_atom_moved_eV": 4.92, "element_as": "fcc Sr (space group Fm-3m, ferromagnetic in r²SCAN, unlike the real metal; the moments lower that metal by about 8 meV per Sr atom)", "change_of_net_moment_muB": 0.0}, "structure": {"cell": {"a": 3.751, "b": 19.083, "c": 5.252}, "sites": [["Sr", "4c", 0, 0.1003, 0.25], ["Sr", "4c", 0, 0.2854, 0.25], ["Au", "4c", 0, 0.4602, 0.25], ["N", "4c", 0, 0.6921, 0.25]], "relaxed_in": "r²SCAN", "starting_structure": "a measured one from the Crystallography Open Database"}, "ground_state": {"method": "r²SCAN", "program": "dft", "energy_above_hull_meV_per_atom": 3, "magnetic_order": "none"}, "notes_on_the_results": {"notes": ["Of the sites that DFT relaxed, the cheapest is Sr2. The energy with no atom moved is rough, since it adds the gain by relaxing as found on the relaxation's coarser k-points.", "Relaxing moves the nearest atoms: 4 N by between 0.41 Å inwards and 0.32 Å outwards. One Au atom moves into the empty site and leaves its own, so the defect is an antisite beside a vacancy of Au. The distances that shorten by 0.4 Å or more, to under 3.6 Å, are 2 Au–N from 3.92 to 2.19 Å, 4 Au–Sr from 5.69 to 3.56 Å and 2 Au–N from 5.45 to 3.31 Å.", "A learned potential (PET-OMat) gave DFT its first guesses. It also pushed the atoms around this vacancy to look for other minima, and the lowest that it reached in that way led DFT to a higher form. The potential also relaxed nearby atoms of other elements into the empty site. Only its lowest result was a further starting structure for DFT, with one Au moved in from 3.3 Å away. That led to the lowest form, in which that Au ends 0.5 Å from the site. A form with the site still empty could persist behind a barrier, which wasn't calculated. Such a starting structure might lower another site too. Such a search can miss a still lower form. Also relaxed: Sr2 from a pushed guess, 0.42 eV higher (its largest move is N's 1.56 Å and its shortest new contact is N–N at 1.23 Å); Sr2 from its first guess, 1.30 eV higher (its largest move is N's 0.30 Å); Sr1, 1.46 eV higher (its largest move is Au's 0.52 Å and its shortest new contact is Au–Au at 2.89 Å). Part of that comparison is only on the relaxation's coarser k-points.", "The remaining notes are on the crystal's structure and ground state.", "The ground state's bands, in r²SCAN, touch or overlap only slightly, and that functional can close a real gap."]}, "run_times": {"this_property": ["The learned potential PET-OMat, relaxations of a supercell with a vacancy (71 atoms, 2 defect positions): 41 s on 16 vCPUs (Intel Xeon).", "r²SCAN relaxation in a fixed cell, 5 runs (71 atoms, 8 k-points): from 40 s (5 steps) to 2.5 min (spin-polarised, 7 steps) on 16 vCPUs (AMD EPYC), summing to 6.2 min.", "r²SCAN single point, 13 runs (71 atoms): from 21 s (8 k-points) to 3.5 min (24 k-points, spin-polarised) on 16 vCPUs (AMD EPYC), summing to 19 min.", "r²SCAN single point, 2 runs (8 atoms): 14 s (72 k-points) and 33 s (216 k-points) on 4 vCPUs (AMD EPYC).", "r²SCAN relaxation in a fixed cell, 2 runs (8 k-points, 5 steps): 7.0 min (72 atoms) and 7.4 min (71 atoms) on 4 vCPUs (Intel Xeon).", "r²SCAN single point, 4 runs (71 atoms): from 2.4 min (8 k-points) to 11 min (24 k-points) on 4 vCPUs (Intel Xeon), summing to 20 min.", "Together these used 9.1 vCPU-hours.", "Its runs, timed or not, include those on the perfect crystal, but not any shared ones behind its element's energy.", "Besides those, the learned potential PET-OMat, relaxations with an atom of another element moved into the empty site: 9 min on 16 vCPUs (AMD EPYC), for 64 vacancies at once."]}}